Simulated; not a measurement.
{"formula": "SrCa6Ir", "space_group": "C2/c", "property": "electric field gradients and quadrupole couplings", "method": {"name": "r²SCAN", "program": "our DFT code", "known_error": "In our tests on 74 crystals, 83 quadrupole couplings of various elements lay typically 10% from the measured ones, and within 25% four times in five, though small ones can be far off."}, "notes": ["The gradients are for atoms at rest. Vzz is the tensor's principal value of largest size. A coupling is the size of eQVzz/h, for the isotope's tabulated quadrupole moment Q (Stone, IAEA, INDC(NDS)-0833, 2021). A site's number counts its element's sites in the structure's order. The gradients are calculated with harder PAW data than usual, which can change the gradients at elements other than Ir by about a tenth.", "Spin–orbit coupling is left out, which can move the gradients at and beside Ir. In our tests it moved some heavy elements' by next to nothing, and Bi's in Bi₂Se₃ by over half.", "The gradient at Ir is less sure than the known error says. In our repeats of gradients over 0.3 × 10²¹ V/m² that passed our other checks, our DFT code's and VASP's sizes differed by over a quarter at 17 of 48 sites of Ni and 12 of 44 of Ir, against 4% of all others."], "caution": "Some of these results are doubtful; see the notes after them.", "values": {"sites": {"Sr": {"Vzz_1e21_V_per_m2": -0.61, "asymmetry": 0.67, "isotope": "87Sr", "quadrupole_coupling_size_MHz": 4.47, "highest_NQR_line_MHz": 0.717}, "Ca1": {"Vzz_1e21_V_per_m2": -2.35, "asymmetry": 0.12, "isotope": "43Ca", "quadrupole_coupling_size_MHz": 2.32, "highest_NQR_line_MHz": 0.496}, "Ca2": {"Vzz_1e21_V_per_m2": -2.3, "asymmetry": 0.08, "isotope": "43Ca", "quadrupole_coupling_size_MHz": 2.27, "highest_NQR_line_MHz": 0.486}, "Ca3": {"Vzz_1e21_V_per_m2": -2.39, "asymmetry": 0.11, "isotope": "43Ca", "quadrupole_coupling_size_MHz": 2.36, "highest_NQR_line_MHz": 0.505}}}, "structure": {"cell": {"a": 13.891, "b": 6.966, "c": 13.726, "beta": 102.12}, "sites": [["Sr", "4e", 0, 0.0859, 0.25], ["Ca", "8f", 0.0776, 0.4084, 0.8974], ["Ca", "8f", 0.1506, 0.0748, 0.5371], ["Ca", "8f", 0.2137, 0.4167, 0.1718], ["Ir", "4c", 0.25, 0.25, 0]], "relaxed_in": "r²SCAN", "starting_structure": "a calculated one from the Alexandria database"}, "ground_state": {"method": "r²SCAN", "program": "our DFT code", "energy_above_hull_meV_per_atom": 21, "magnetic_order": "none"}, "notes_on_the_results": {"notes": ["At Ir, a coarser mesh of k-points changes the gradient by 7%.", "By Löwdin's projections, Ir's d orbitals hold 8.40 electrons, and dxy + dx²−y² − (dxz + dyz)/2 − dz² is +0.01, with z along the axis of Vzz. These counts move charge from anions to cations, so they compare only between sites with like neighbours, and to about 0.03 electron. A positive imbalance makes Vzz more positive, but uneven p orbitals, which aren't counted, often outweigh it.", "At Sr, Ca1, Ca2 and Ca3, a coarser mesh of k-points may change the gradient by up to a quarter, or by 0.04 × 10²¹ V/m² where it is small.", "The remaining notes are on the crystal's structure and ground state.", "No moments are counted, by the atomic spheres and the net moment, but the run that gives the ground state's energy is spin-polarised, which the real crystal may not be. Its spin density's absolute value adds up to 0.12 μB per atom. Other results here may be for a state without spin."]}, "run_times": {"this_property": ["Our DFT code, r²SCAN single point with electric field gradients, 2 runs (16 atoms, 800 eV cutoff): 59 s (147 k-points) and 1.7 min (300 k-points) on 16 vCPUs (AMD EPYC).", "Our DFT code, r²SCAN single point, 2 runs (16 atoms, 147 k-points, spin-polarised): 2.5 to 2.9 min each on 16 vCPUs (AMD EPYC).", "Together these used 2.2 vCPU-hours."]}}